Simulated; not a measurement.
{"formula": "CuSiO3·H2O", "space_group": "R-3", "property": "relaxed structure and ground state", "method": {"name": "revPBE+D3", "program": "dft", "in_general": "The crystal is relaxed with density functional theory in a plane-wave PAW code, using revPBE+D3, with spin. That is revPBE, a GGA functional, with the D3(BJ) correction for dispersion forces. DFT starts from a learned potential's guess (PET-MAD or PET-OMat) where that lies near the starting structure, and from the starting structure too where the guess goes far. A few collinear magnetic orders are tried wherever a moment survives, and the relaxation keeps the starting symmetry unless such an order lowers it. All this is at 0 K, for perfectly ordered crystals, without zero-point energy, spin–orbit coupling or a Hubbard U."}, "structure": {"cell": {"a": 14.653, "c": 7.802}, "sites": [["Cu", "18f", 0.0027, 0.4051, 0.4339], ["H", "18f", 0.0247, 0.1497, 0.9584], ["H", "18f", 0.0626, 0.8892, 0.1924], ["Si", "18f", 0.0422, 0.8252, 0.5418], ["O", "18f", 0.0216, 0.7201, 0.4357], ["O", "18f", 0.0484, 0.8673, 0.0719], ["O", "18f", 0.0671, 0.5581, 0.3838], ["O", "18f", 0.0712, 0.1799, 0.4146]], "relaxed_in": "revPBE+D3", "starting_structure": "a measured one from the Crystallography Open Database", "before_relaxation": {"space_group": "R-3", "cell": {"a": 14.566, "c": 7.778}, "sites": [["Cu", "18f", 0.0039, 0.4065, 0.437], ["H", "18f", 0.04, 0.146, 0.941], ["H", "18f", 0.053, 0.891, 0.18], ["Si", "18f", 0.0418, 0.8244, 0.5413], ["O", "18f", 0.0188, 0.7193, 0.4359], ["O", "18f", 0.0398, 0.8578, 0.0785], ["O", "18f", 0.0656, 0.5588, 0.3806], ["O", "18f", 0.0715, 0.1809, 0.4173]]}}, "values": {"volume_Å3_per_atom": 10.07, "density_g_per_cm3": 3.25, "formation_energy_eV_per_atom": -1.426, "band_gap_eV": 0.98, "least_direct_gap_eV": 0.98, "magnetic_order": "antiferromagnetic", "net_spin_moment_μB_per_formula_unit": 0.0, "largest_atomic_spin_moment_μB": 0.6}, "measured": ["Measured at an unlisted temperature: a = 14.566 Å and c = 7.778 Å (Ribbe et al., American Mineralogist 62, 807, 1977; COD 9000576). The relaxed volume is 1.5% larger. In the measured cell, the relaxed fractional coordinates put every atom but H within 0.15 Å of its measured place, and every H within 0.29 Å. A measured place of H is often rough, above all where it was found with X-rays, which hardly see H and put it too near the atom that it is bonded to."], "notes_on_the_results": {"notes": ["Relaxed CuSiO₃·H₂O: space group R-3, 48 atoms in the primitive cell, 10.07 Å³ per atom, 3.25 g/cm³", "Neighbours: Cu has 5 O (4 at 1.96 to 1.99 and 1 at 2.51 Å) [1 more O at 2.82 Å]. H1 has 1 O at 1.00 Å, and faces 1 O at 1.66 Å (O–H···O 161°). H2 has 1 O at 0.98 Å, and faces 1 O at 1.85 Å (O–H···O 171°). Si has 4 O (1 at 1.62, 1 at 1.64 and 2 at 1.66 Å) [SiO₄ tetrahedron, angles 106 to 113°]. O1 and O3 have 1 Si at 1.62 to 1.64 Å and 2 Cu at 1.96 to 1.99 Å. O2 has 2 H at 0.98 and 1.00 Å (110° apart) and 1 Cu at 2.51 Å. O4 has 2 Si at 1.66 Å (128° apart). The shortest Si–Si distance is 2.99 Å, Cu–Cu 3.00 Å and Cu–Si 3.10 Å.", "DFT ends in this structure both from the starting structure and from a learned potential's guess.", "Formation energy: −1.426 eV per atom, from fcc Cu (space group Fm-3m), H₂ molecules, Si (space group Fd-3m) and O₂ molecules.", "Magnetism: antiferromagnetic, with no net moment. Spins are opposed in all of the Cu–Cu pairs at 3.00 Å and in all at 3.16 Å. The spins form (001) layers 1.0 to 1.6 Å apart, two up and two down. The moments within atomic spheres, whose radii are about 0.4 of each atom's shortest bond and so grow with it, are Cu ±0.60 μB.", "This is the lowest state found from 14 collinear starts. On the structure relaxed from parallel spins, rougher runs with fewer k-points give the states these energies in meV per Cu, by the share of Cu–Cu pairs that are opposed: this order (all at 2.99 Å and all at 3.16 Å), −23; all at 2.99 Å and 2/3 at 3.16 Å, −18.3; none at 2.99 Å and all at 3.16 Å, −17.6; 2/3 at 2.99 Å and 2/3 at 3.16 Å, −15.8; parallel, 0. With each relaxed and with the full k-points, this state lies 26 meV per Cu below parallel spins. The list leaves out further states, from −13.5 up.", "Band gap (revPBE+D3): 0.98 eV, direct. That is in the zone of the magnetic cell, which is twice as large as the crystal's primitive cell and folds its bands."]}, "run_times": {"this_calculation": ["The learned potential PET-MAD, first guess at the structure, which DFT may not use (48 atoms): 19 s on 4 vCPUs (Intel Xeon).", "revPBE+D3 single point, 18 runs (spin-polarised): from 6 s (48 atoms, 3×3×3 k-mesh) to 44 s (48 atoms, 128 k-points) on 16 vCPUs, summing to 5.6 min.", "revPBE+D3 single point (48 atoms, 28 k-points, light settings): 18 s on 4 vCPUs (Intel Xeon).", "revPBE+D3 relaxation, 5 runs (spin-polarised): from 15 s (48 atoms, 80 k-points, 2 steps) to 80 s (96 atoms, 54 k-points, 2 steps) on 16 vCPUs, summing to 2.8 min.", "revPBE+D3 single point with band energies, 2 runs (96 atoms, 54 k-points, spin-polarised): 60 s (bands at 6 k-points) and 2.2 min (bands at 26 k-points) on 16 vCPUs.", "s-dftd3, D3 dispersion energies at several volumes (48 atoms): 1 s on 4 vCPUs (Intel Xeon).", "Together these used 3.1 vCPU-hours."]}}